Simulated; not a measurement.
{"material": "amorphous Al₀.₇Nb₀.₃O₁.₈ on 4H-SiC", "family": "amorphous insulators on GaN and silicon carbide", "design": {"channel": "4H-SiC", "host": "Al", "guest": "Nb", "share": 0.3, "nitrogen": 0}, "what": "one periodic stack of amorphous Al₀.₇Nb₀.₃O₁.₈ and 4H-SiC(0001), with two interfaces", "formula": "Al28Nb12C120H24O84Si120", "method": "Quenched from the melt with the learned potential PET-MAD, and partly relaxed in r²SCAN with the channel's inner planes held. The barriers use this stack's line-up, HSE06 edges for the channel, and dielectric-dependent PBE0 edges for the vibrating glass. The channel is two mirrored halves, whose backs are capped with hydrogen and face each other across a gap.", "check_against_measurements": {"summary": "Barriers for holes were compared with 18 photoemission values from three groups, mostly of simple oxides on GaN. A change of insulator within one group's values was 0.63 eV off, against 1.03 eV for predicting no change, but among the metal oxides alone it was hardly better than predicting no change. Barriers for electrons failed the same check (1.6 eV off, no better than no change), and oxynitrides, the interface's own dipole and the other properties are unchecked.", "properties": {"barrier for holes": {"bar": "missed, with an error in a change of 0.63 eV, where 0.5 was allowed and predicting no change gives 1.03", "least_change_taken_as_resolved": "0.65 eV"}}, "failed": {"barrier for electrons": "an error in a change of 1.63 eV, against a bar of 0.50 and 1.60 for predicting no change"}}, "known_limit": "Against 12 measured cases on GaN and SiC, ten of this method's conduction edges were within about 0.8 eV, as often high as low. MgO's was about 3 eV too low, and that of an oxide of Al and Ti 1.5 eV too high. So a change in the barrier for electrons between insulators was no better than predicting none.", "caveats": ["By our own rule, a cell is partly crystallised if its cations' strongest Bragg peak is over half a perfect crystal's. Glassy ones have 0.15 to 0.4 of it, and some lie between.", "The hybrid's gaps of these glasses can miss those of real films by about 2 eV either way. Silica's is 9.9 eV against a measured 8.9 (Afanas'ev and Stesmans, 2000), and MgO's barriers on GaN are 2.3 eV for holes and 0.1 for electrons, against a measured 1.2 and 2.8 (Supardan and colleagues, 2019)."], "against_photoemission": "This very pair wasn't compared. In the check's Al₂O₃ on 4H-SiC, the insulator's conduction edge over the channel's valence edge is 0.82 eV below one group's measured value, and the barrier for holes is 0.71 eV above one group's measured value. This design may miss by another amount.", "quench_ps": 13.8, "partly_crystallised": false, "strongest_bragg_peak_of_the_cations": 0.196, "barriers_ev": {"electrons": 0.309, "holes": 2.551}, "r2scan_gap_at_one_k_point_ev": 1.564, "largest_force_left_ev_angstrom": 0.677, "structure_from_learned_potential": {"lattice_angstrom": [[9.228, 5.328, 0.0], [-9.228, 5.328, 0.0], [0.0, 0.0, 45.32]], "sites_fractional": [["Si", 0.9981, 0.5016, 0.6047], ["Si", 0.1699, 0.8378, 0.6063], ["Si", 0.0028, 0.0055, 0.6068], ["Si", 0.1645, 0.337, 0.6044], ["Si", 0.3261, 0.6652, 0.605], ["Si", 0.3319, 0.1726, 0.6036], ["Si", 0.5027, 0.507, 0.6041], ["Si", 0.6602, 0.8353, 0.6061], ["Si", 0.5029, 0.0039, 0.6061], ["Si", 0.6692, 0.3357, 0.6039], ["Si", 0.8335, 0.6732, 0.606], ["Si", 0.8321, 0.174, 0.6067], ["C", 0.1631, 0.6694, 0.5907], ["C", 0.3355, 0.0057, 0.592], ["C", 0.1657, 0.1704, 0.5904], ["C", 0.334, 0.5015, 0.5909], ["C", 0.496, 0.8341, 0.5914], ["C", 0.5018, 0.3381, 0.5911], ["C", 0.6669, 0.6729, 0.591], ["C", 0.8314, 0.0026, 0.5936], ["C", 0.6664, 0.1695, 0.5904], ["C", 0.833, 0.5048, 0.5914], ["C", 0.0019, 0.8379, 0.5924], ["C", 0.9993, 0.3361, 0.5905], ["Si", 0.1658, 0.6672, 0.5493], ["Si", 0.3337, 0.0007, 0.5497], ["Si", 0.1661, 0.167, 0.549], ["Si", 0.3334, 0.5002, 0.5492], ["Si", 0.4994, 0.8334, 0.5496], ["Si", 0.5003, 0.334, 0.549], ["Si", 0.6667, 0.6682, 0.5492], ["Si", 0.8329, 0.0004, 0.5504], ["Si", 0.6667, 0.167, 0.5492], ["Si", 0.8336, 0.501, 0.5494], ["Si", 0.0005, 0.8341, 0.55], ["Si", 0.9997, 0.3335, 0.5492], ["C", 0.1667, 0.5, 0.5354], ["C", 0.3333, 0.8333, 0.5354], ["C", 0.1667, 1.0, 0.5354], ["C", 0.3333, 0.3333, 0.5354], ["C", 0.5, 0.6667, 0.5354], ["C", 0.5, 0.1667, 0.5354], ["C", 0.6667, 0.5, 0.5354], ["C", 0.8333, 0.8333, 0.5354], ["C", 0.6667, 1.0, 0.5354], ["C", 0.8333, 0.3333, 0.5354], ["C", 0.0, 0.6667, 0.5354], ["C", 0.0, 0.1667, 0.5354], ["Si", 0.1667, 0.5, 0.4936], ["Si", 0.3333, 0.8333, 0.4936], ["Si", 0.1667, 1.0, 0.4936], ["Si", 0.3333, 0.3333, 0.4936], ["Si", 0.5, 0.6667, 0.4936], ["Si", 0.5, 0.1667, 0.4936], ["Si", 0.6667, 0.5, 0.4936], ["Si", 0.8333, 0.8333, 0.4936], ["Si", 0.6667, 1.0, 0.4936], ["Si", 0.8333, 0.3333, 0.4936], ["Si", 0.0, 0.6667, 0.4936], ["Si", 0.0, 0.1667, 0.4936], ["C", 0.1667, 0.6667, 0.4797], ["C", 0.3333, 0.0, 0.4797], ["C", 0.1667, 0.1667, 0.4797], ["C", 0.3333, 0.5, 0.4797], ["C", 0.5, 0.8333, 0.4797], ["C", 0.5, 0.3333, 0.4797], ["C", 0.6667, 0.6667, 0.4797], ["C", 0.8333, 0.0, 0.4797], ["C", 0.6667, 0.1667, 0.4797], ["C", 0.8333, 0.5, 0.4797], ["C", 0.0, 0.8333, 0.4797], ["C", 0.0, 0.3333, 0.4797], ["Si", 0.1667, 0.6667, 0.438], ["Si", 0.3333, 0.0, 0.438], ["Si", 0.1667, 0.1667, 0.438], ["Si", 0.3333, 0.5, 0.438], ["Si", 0.5, 0.8333, 0.438], ["Si", 0.5, 0.3333, 0.438], ["Si", 0.6667, 0.6667, 0.438], ["Si", 0.8333, 0.0, 0.438], ["Si", 0.6667, 0.1667, 0.438], ["Si", 0.8333, 0.5, 0.438], ["Si", 0.0, 0.8333, 0.438], ["Si", 0.0, 0.3333, 0.438], ["C", 1.0, 0.5, 0.4242], ["C", 0.1667, 0.8333, 0.4242], ["C", 0.0, 0.0, 0.4242], ["C", 0.1667, 0.3333, 0.4242], ["C", 0.3333, 0.6667, 0.4242], ["C", 0.3333, 0.1667, 0.4242], ["C", 0.5, 0.5, 0.4242], ["C", 0.6667, 0.8333, 0.4242], ["C", 0.5, 1.0, 0.4242], ["C", 0.6667, 0.3333, 0.4242], ["C", 0.8333, 0.6667, 0.4242], ["C", 0.8333, 0.1667, 0.4242], ["Si", 1.0, 0.5, 0.3825], ["Si", 0.1667, 0.8333, 0.3825], ["Si", 0.0, 0.0, 0.3825], ["Si", 0.1667, 0.3333, 0.3825], ["Si", 0.3333, 0.6667, 0.3825], ["Si", 0.3333, 0.1667, 0.3825], ["Si", 0.5, 0.5, 0.3825], ["Si", 0.6667, 0.8333, 0.3825], ["Si", 0.5, 1.0, 0.3825], ["Si", 0.6667, 0.3333, 0.3825], ["Si", 0.8333, 0.6667, 0.3825], ["Si", 0.8333, 0.1667, 0.3825], ["C", 0.1667, 0.6667, 0.3685], ["C", 0.3333, 0.0, 0.3685], ["C", 0.1667, 0.1667, 0.3685], ["C", 0.3333, 0.5, 0.3685], ["C", 0.5, 0.8333, 0.3685], ["C", 0.5, 0.3333, 0.3685], ["C", 0.6667, 0.6667, 0.3685], ["C", 0.8333, 0.0, 0.3685], ["C", 0.6667, 0.1667, 0.3685], ["C", 0.8333, 0.5, 0.3685], ["C", 0.0, 0.8333, 0.3685], ["C", 0.0, 0.3333, 0.3685], ["H", 0.1667, 0.6667, 0.3449], ["H", 0.3333, 0.0, 0.3449], ["H", 0.1667, 0.1667, 0.3449], ["H", 0.3333, 0.5, 0.3449], ["H", 0.5, 0.8333, 0.3449], ["H", 0.5, 0.3333, 0.3449], ["H", 0.6667, 0.6667, 0.3449], ["H", 0.8333, 0.0, 0.3449], ["H", 0.6667, 0.1667, 0.3449], ["H", 0.8333, 0.5, 0.3449], ["H", 0.0, 0.8333, 0.3449], ["H", 0.0, 0.3333, 0.3449], ["Si", 0.0001, 0.5025, 0.9992], ["Si", 0.1657, 0.8371, 0.9995], ["Si", 0.9978, 0.0032, 0.9993], ["Si", 0.1644, 0.3291, 0.0006], ["Si", 0.336, 0.667, 0.9998], ["Si", 0.3373, 0.1684, 0.0007], ["Si", 0.4997, 0.4958, 0.0001], ["Si", 0.6656, 0.8315, 0.0002], ["Si", 0.4946, 0.9922, 0.9979], ["Si", 0.6674, 0.3347, 0.9997], ["Si", 0.832, 0.6664, 0.0007], ["Si", 0.8279, 0.1649, 0.9997], ["C", 0.1692, 0.6698, 0.0128], ["C", 0.333, 0.9995, 0.0131], ["C", 0.1682, 0.1664, 0.0139], ["C", 0.3321, 0.4981, 0.0133], ["C", 0.4987, 0.8318, 0.0142], ["C", 0.5008, 0.3336, 0.0147], ["C", 0.6639, 0.6636, 0.0137], ["C", 0.8314, 0.9998, 0.014], ["C", 0.6603, 0.163, 0.0129], ["C", 0.8338, 0.4994, 0.0144], ["C", 0.9998, 0.8362, 0.0137], ["C", 0.9992, 0.3333, 0.0128], ["Si", 0.1672, 0.6676, 0.0551], ["Si", 0.3335, 0.9997, 0.0552], ["Si", 0.1669, 0.1665, 0.0556], ["Si", 0.3332, 0.4998, 0.0555], ["Si", 0.4997, 0.8335, 0.0555], ["Si", 0.5004, 0.3336, 0.0559], ["Si", 0.666, 0.6659, 0.0555], ["Si", 0.8329, 0.9999, 0.0553], ["Si", 0.665, 0.1655, 0.0549], ["Si", 0.8334, 0.4996, 0.0555], ["Si", 0.0002, 0.8341, 0.0553], ["Si", 0.9997, 0.3334, 0.0551], ["C", 0.1667, 0.5, 0.0693], ["C", 0.3333, 0.8333, 0.0693], ["C", 0.1667, 1.0, 0.0693], ["C", 0.3333, 0.3333, 0.0693], ["C", 0.5, 0.6667, 0.0693], ["C", 0.5, 0.1667, 0.0693], ["C", 0.6667, 0.5, 0.0693], ["C", 0.8333, 0.8333, 0.0693], ["C", 0.6667, 1.0, 0.0693], ["C", 0.8333, 0.3333, 0.0693], ["C", 0.0, 0.6667, 0.0693], ["C", 0.0, 0.1667, 0.0693], ["Si", 0.1667, 0.5, 0.1111], ["Si", 0.3333, 0.8333, 0.1111], ["Si", 0.1667, 1.0, 0.1111], ["Si", 0.3333, 0.3333, 0.1111], ["Si", 0.5, 0.6667, 0.1111], ["Si", 0.5, 0.1667, 0.1111], ["Si", 0.6667, 0.5, 0.1111], ["Si", 0.8333, 0.8333, 0.1111], ["Si", 0.6667, 1.0, 0.1111], ["Si", 0.8333, 0.3333, 0.1111], ["Si", 0.0, 0.6667, 0.1111], ["Si", 0.0, 0.1667, 0.1111], ["C", 0.1667, 0.6667, 0.125], ["C", 0.3333, 0.0, 0.125], ["C", 0.1667, 0.1667, 0.125], ["C", 0.3333, 0.5, 0.125], ["C", 0.5, 0.8333, 0.125], ["C", 0.5, 0.3333, 0.125], ["C", 0.6667, 0.6667, 0.125], ["C", 0.8333, 0.0, 0.125], ["C", 0.6667, 0.1667, 0.125], ["C", 0.8333, 0.5, 0.125], ["C", 0.0, 0.8333, 0.125], ["C", 0.0, 0.3333, 0.125], ["Si", 0.1667, 0.6667, 0.1667], ["Si", 0.3333, 0.0, 0.1667], ["Si", 0.1667, 0.1667, 0.1667], ["Si", 0.3333, 0.5, 0.1667], ["Si", 0.5, 0.8333, 0.1667], ["Si", 0.5, 0.3333, 0.1667], ["Si", 0.6667, 0.6667, 0.1667], ["Si", 0.8333, 0.0, 0.1667], ["Si", 0.6667, 0.1667, 0.1667], ["Si", 0.8333, 0.5, 0.1667], ["Si", 0.0, 0.8333, 0.1667], ["Si", 0.0, 0.3333, 0.1667], ["C", 1.0, 0.5, 0.1804], ["C", 0.1667, 0.8333, 0.1804], ["C", 0.0, 0.0, 0.1804], ["C", 0.1667, 0.3333, 0.1804], ["C", 0.3333, 0.6667, 0.1804], ["C", 0.3333, 0.1667, 0.1804], ["C", 0.5, 0.5, 0.1804], ["C", 0.6667, 0.8333, 0.1804], ["C", 0.5, 1.0, 0.1804], ["C", 0.6667, 0.3333, 0.1804], ["C", 0.8333, 0.6667, 0.1804], ["C", 0.8333, 0.1667, 0.1804], ["Si", 1.0, 0.5, 0.2222], ["Si", 0.1667, 0.8333, 0.2222], ["Si", 0.0, 0.0, 0.2222], ["Si", 0.1667, 0.3333, 0.2222], ["Si", 0.3333, 0.6667, 0.2222], ["Si", 0.3333, 0.1667, 0.2222], ["Si", 0.5, 0.5, 0.2222], ["Si", 0.6667, 0.8333, 0.2222], ["Si", 0.5, 1.0, 0.2222], ["Si", 0.6667, 0.3333, 0.2222], ["Si", 0.8333, 0.6667, 0.2222], ["Si", 0.8333, 0.1667, 0.2222], ["C", 0.1667, 0.6667, 0.2361], ["C", 0.3333, 0.0, 0.2361], ["C", 0.1667, 0.1667, 0.2361], ["C", 0.3333, 0.5, 0.2361], ["C", 0.5, 0.8333, 0.2361], ["C", 0.5, 0.3333, 0.2361], ["C", 0.6667, 0.6667, 0.2361], ["C", 0.8333, 0.0, 0.2361], ["C", 0.6667, 0.1667, 0.2361], ["C", 0.8333, 0.5, 0.2361], ["C", 0.0, 0.8333, 0.2361], ["C", 0.0, 0.3333, 0.2361], ["H", 0.1667, 0.6667, 0.2598], ["H", 0.3333, 0.0, 0.2598], ["H", 0.1667, 0.1667, 0.2598], ["H", 0.3333, 0.5, 0.2598], ["H", 0.5, 0.8333, 0.2598], ["H", 0.5, 0.3333, 0.2598], ["H", 0.6667, 0.6667, 0.2598], ["H", 0.8333, 0.0, 0.2598], ["H", 0.6667, 0.1667, 0.2598], ["H", 0.8333, 0.5, 0.2598], ["H", 0.0, 0.8333, 0.2598], ["H", 0.0, 0.3333, 0.2598], ["O", 0.5145, 0.96, 0.87], ["O", 0.6518, 0.8238, 0.9651], ["O", 0.464, 0.6823, 0.73], ["O", 0.713, 0.6908, 0.6974], ["Nb", 0.4855, 0.5374, 0.8881], ["O", 0.9854, 0.2047, 0.7347], ["Nb", 0.0815, 0.6941, 0.8798], ["Al", 0.8706, 0.6786, 0.7034], ["O", 0.9829, 0.3572, 0.689], ["O", 0.3127, 0.4386, 0.9112], ["O", 0.5562, 0.416, 0.9061], ["O", 0.6374, 0.8156, 0.6439], ["O", 0.5061, 0.7561, 0.8425], ["O", 0.1246, 0.5653, 0.7899], ["Al", 0.1299, 0.3421, 0.7088], ["O", 0.6648, 0.9794, 0.9179], ["Al", 0.1567, 0.5136, 0.6625], ["Nb", 0.5948, 0.6522, 0.7494], ["O", 0.6656, 0.3374, 0.641], ["O", 0.8186, 0.6814, 0.6415], ["O", 0.6838, 0.7088, 0.8808], ["O", 0.8216, 0.4919, 0.6935], ["O", 0.1418, 0.4953, 0.7351], ["Al", 0.5162, 0.3265, 0.9428], ["Nb", 0.8933, 0.123, 0.8273], ["O", 0.449, 0.9686, 0.8073], ["O", 0.9919, 0.0484, 0.8068], ["Nb", 0.2947, 0.0102, 0.9293], ["Al", 0.5825, 0.9417, 0.785], ["Nb", 0.7842, 0.1436, 0.7218], ["O", 0.5145, 0.2292, 0.7399], ["O", 0.7141, 0.9949, 0.6943], ["O", 0.8234, 0.1929, 0.6416], ["Al", 0.6515, 0.3565, 0.7147], ["O", 0.3371, 0.2039, 0.6407], ["O", 0.6583, 0.3432, 0.9642], ["Al", 0.3563, 0.2091, 0.7158], ["O", 0.8419, 0.6718, 0.9655], ["O", 0.2994, 0.6408, 0.6395], ["Al", 0.8515, 0.7174, 0.7897], ["Nb", 0.7853, 0.3942, 0.818], ["O", 0.8198, 0.1707, 0.9646], ["O", 0.7858, 0.2795, 0.9017], ["O", 0.6993, 0.2303, 0.696], ["O", 0.3539, 0.6573, 0.9626], ["O", 0.4551, 0.5026, 0.8491], ["O", 0.8757, 0.291, 0.8014], ["O", 0.1774, 0.3295, 0.963], ["Al", 0.4142, 0.8566, 0.8391], ["O", 0.7877, 0.781, 0.7608], ["O", 0.2447, 0.8624, 0.9023], ["O", 0.1907, 0.8486, 0.6419], ["O", 0.4898, 0.7182, 0.9089], ["Nb", 0.1581, 0.1293, 0.7769], ["O", 0.5029, 0.3405, 0.692], ["Al", 0.9859, 0.6676, 0.9492], ["O", 0.2256, 0.7626, 0.8421], ["Nb", 0.0337, 0.3905, 0.7698], ["Nb", 0.6098, 0.2755, 0.8776], ["O", 0.9679, 0.6746, 0.9121], ["O", 0.5184, 0.0025, 0.6413], ["O", 0.4006, 0.8236, 0.6874], ["Nb", 0.6314, 0.8801, 0.8789], ["O", 0.3579, 0.1746, 0.9642], ["O", 0.1109, 0.9779, 0.7515], ["O", 0.5126, 0.5158, 0.7849], ["Al", 0.8284, 0.3338, 0.6645], ["O", 0.1282, 0.6326, 0.6896], ["O", 0.7068, 0.235, 0.848], ["O", 0.6297, 0.4927, 0.7399], ["O", 0.9612, 0.535, 0.8375], ["O", 0.9694, 0.7567, 0.8586], ["O", 0.6657, 0.0434, 0.7533], ["O", 0.5257, 0.5098, 0.6416], ["O", 0.4811, 0.1634, 0.917], ["O", 0.1566, 0.8406, 0.962], ["O", 0.2692, 0.5022, 0.6908], ["O", 0.9542, 0.6507, 0.7358], ["O", 0.5729, 0.2882, 0.8], ["Al", 0.3017, 0.6687, 0.7131], ["O", 0.182, 0.0878, 0.9193], ["Al", 0.3292, 0.4909, 0.9478], ["O", 0.8656, 0.3606, 0.7427], ["O", 0.2775, 0.1141, 0.8036], ["Al", 0.4384, 0.1288, 0.8167], ["Al", 0.5103, 0.3419, 0.6548], ["O", 0.161, 0.3346, 0.641], ["Al", 0.5275, 0.8352, 0.9423], ["O", 0.8148, 0.9965, 0.8635], ["Al", 0.7823, 0.6643, 0.8554], ["Al", 0.5667, 0.9172, 0.6686], ["Al", 0.1688, 0.1853, 0.6585], ["Al", 0.0924, 0.6729, 0.8139], ["O", 0.9796, 0.2152, 0.9155], ["O", 0.1295, 0.3027, 0.7856], ["O", 0.3135, 0.0481, 0.6962], ["Al", 0.7954, 0.1579, 0.9276], ["O", 0.7389, 0.7088, 0.821], ["O", 0.2488, 0.8006, 0.7329], ["O", 0.8008, 0.5314, 0.7916], ["O", 0.3179, 0.2713, 0.7522], ["O", 0.9988, 0.2755, 0.854], ["O", 0.7101, 0.016, 0.8131], ["Nb", 0.2222, 0.8592, 0.6842], ["Al", 0.0842, 0.1654, 0.9378], ["Al", 0.6732, 0.6804, 0.66], ["O", 0.7037, 0.4658, 0.8568], ["O", 0.0304, 0.0299, 0.6421], ["Al", 0.9735, 0.3362, 0.8875], ["O", 0.4772, 0.4692, 0.9627], ["O", 0.468, 0.9548, 0.9615], ["Al", 0.5431, 0.6458, 0.8152], ["O", 0.5406, 0.7591, 0.7851], ["O", 0.9898, 0.4844, 0.6409], ["O", 0.4444, 0.1708, 0.8556], ["O", 0.0828, 0.5246, 0.8896], ["O", 0.0447, 0.7768, 0.7908], ["Al", 0.9809, 0.5085, 0.7153], ["O", 0.0066, 0.5268, 0.9638], ["Al", 0.1065, 0.8055, 0.7507], ["O", 0.0035, 0.0296, 0.9642], ["O", 0.0375, 0.8275, 0.6927], ["O", 0.1993, 0.2236, 0.6963], ["Al", 0.515, 0.3541, 0.7673]]}, "structure_after_r2scan": {"lattice_angstrom": [[9.228, 5.328, 0.0], [-9.228, 5.328, 0.0], [0.0, 0.0, 45.32]], "sites_fractional": [["Si", 0.9991, 0.4995, 0.6048], ["Si", 0.171, 0.8359, 0.606], ["Si", 0.0033, 0.0037, 0.6065], ["Si", 0.1655, 0.3353, 0.6042], ["Si", 0.3272, 0.6629, 0.6049], ["Si", 0.3328, 0.1706, 0.6034], ["Si", 0.5039, 0.5053, 0.604], ["Si", 0.6617, 0.8332, 0.6056], ["Si", 0.5035, 0.0014, 0.6058], ["Si", 0.6698, 0.3338, 0.6038], ["Si", 0.8351, 0.6715, 0.6054], ["Si", 0.8325, 0.172, 0.6064], ["C", 0.1642, 0.6677, 0.5909], ["C", 0.3363, 0.0042, 0.592], ["C", 0.1666, 0.169, 0.5904], ["C", 0.335, 0.5, 0.5909], ["C", 0.4967, 0.8318, 0.5914], ["C", 0.5024, 0.3364, 0.5911], ["C", 0.6679, 0.671, 0.5908], ["C", 0.8323, 0.0013, 0.5936], ["C", 0.6666, 0.1676, 0.5904], ["C", 0.834, 0.5029, 0.5915], ["C", 0.0032, 0.8367, 0.5922], ["C", 0.0002, 0.3345, 0.5905], ["Si", 0.1658, 0.6667, 0.5494], ["Si", 0.3339, 0.0006, 0.5496], ["Si", 0.1662, 0.1668, 0.549], ["Si", 0.3337, 0.4999, 0.5492], ["Si", 0.4994, 0.8329, 0.5496], ["Si", 0.5004, 0.3337, 0.549], ["Si", 0.6667, 0.6678, 0.5491], ["Si", 0.833, 0.0002, 0.5503], ["Si", 0.6667, 0.1666, 0.5492], ["Si", 0.8339, 0.5007, 0.5494], ["Si", 0.0008, 0.8339, 0.5499], ["Si", 0.9999, 0.3333, 0.5492], ["C", 0.1667, 0.5, 0.5354], ["C", 0.3333, 0.8333, 0.5354], ["C", 0.1667, 1.0, 0.5354], ["C", 0.3333, 0.3333, 0.5354], ["C", 0.5, 0.6667, 0.5354], ["C", 0.5, 0.1667, 0.5354], ["C", 0.6667, 0.5, 0.5354], ["C", 0.8333, 0.8333, 0.5354], ["C", 0.6667, 1.0, 0.5354], ["C", 0.8333, 0.3333, 0.5354], ["C", 0.0, 0.6667, 0.5354], ["C", 0.0, 0.1667, 0.5354], ["Si", 0.1667, 0.5, 0.4936], ["Si", 0.3333, 0.8333, 0.4936], ["Si", 0.1667, 1.0, 0.4936], ["Si", 0.3333, 0.3333, 0.4936], ["Si", 0.5, 0.6667, 0.4936], ["Si", 0.5, 0.1667, 0.4936], ["Si", 0.6667, 0.5, 0.4936], ["Si", 0.8333, 0.8333, 0.4936], ["Si", 0.6667, 1.0, 0.4936], ["Si", 0.8333, 0.3333, 0.4936], ["Si", 0.0, 0.6667, 0.4936], ["Si", 0.0, 0.1667, 0.4936], ["C", 0.1667, 0.6667, 0.4797], ["C", 0.3333, 0.0, 0.4797], ["C", 0.1667, 0.1667, 0.4797], ["C", 0.3333, 0.5, 0.4797], ["C", 0.5, 0.8333, 0.4797], ["C", 0.5, 0.3333, 0.4797], ["C", 0.6667, 0.6667, 0.4797], ["C", 0.8333, 0.0, 0.4797], ["C", 0.6667, 0.1667, 0.4797], ["C", 0.8333, 0.5, 0.4797], ["C", 0.0, 0.8333, 0.4797], ["C", 0.0, 0.3333, 0.4797], ["Si", 0.1667, 0.6667, 0.438], ["Si", 0.3333, 0.0, 0.438], ["Si", 0.1667, 0.1667, 0.438], ["Si", 0.3333, 0.5, 0.438], ["Si", 0.5, 0.8333, 0.438], ["Si", 0.5, 0.3333, 0.438], ["Si", 0.6667, 0.6667, 0.438], ["Si", 0.8333, 0.0, 0.438], ["Si", 0.6667, 0.1667, 0.438], ["Si", 0.8333, 0.5, 0.438], ["Si", 0.0, 0.8333, 0.438], ["Si", 0.0, 0.3333, 0.438], ["C", 1.0, 0.5, 0.4242], ["C", 0.1667, 0.8333, 0.4242], ["C", 0.0, 0.0, 0.4242], ["C", 0.1667, 0.3333, 0.4242], ["C", 0.3333, 0.6667, 0.4242], ["C", 0.3333, 0.1667, 0.4242], ["C", 0.5, 0.5, 0.4242], ["C", 0.6667, 0.8333, 0.4242], ["C", 0.5, 1.0, 0.4242], ["C", 0.6667, 0.3333, 0.4242], ["C", 0.8333, 0.6667, 0.4242], ["C", 0.8333, 0.1667, 0.4242], ["Si", 1.0, 0.5, 0.3825], ["Si", 0.1667, 0.8333, 0.3825], ["Si", 0.0, 0.0, 0.3825], ["Si", 0.1667, 0.3333, 0.3825], ["Si", 0.3333, 0.6667, 0.3825], ["Si", 0.3333, 0.1667, 0.3825], ["Si", 0.5, 0.5, 0.3825], ["Si", 0.6667, 0.8333, 0.3825], ["Si", 0.5, 1.0, 0.3825], ["Si", 0.6667, 0.3333, 0.3825], ["Si", 0.8333, 0.6667, 0.3825], ["Si", 0.8333, 0.1667, 0.3825], ["C", 0.1667, 0.6667, 0.3685], ["C", 0.3333, 0.0, 0.3685], ["C", 0.1667, 0.1667, 0.3685], ["C", 0.3333, 0.5, 0.3685], ["C", 0.5, 0.8333, 0.3685], ["C", 0.5, 0.3333, 0.3685], ["C", 0.6667, 0.6667, 0.3685], ["C", 0.8333, 0.0, 0.3685], ["C", 0.6667, 0.1667, 0.3685], ["C", 0.8333, 0.5, 0.3685], ["C", 0.0, 0.8333, 0.3685], ["C", 0.0, 0.3333, 0.3685], ["H", 0.1667, 0.6667, 0.3449], ["H", 0.3333, 0.0, 0.3449], ["H", 0.1667, 0.1667, 0.3449], ["H", 0.3333, 0.5, 0.3449], ["H", 0.5, 0.8333, 0.3449], ["H", 0.5, 0.3333, 0.3449], ["H", 0.6667, 0.6667, 0.3449], ["H", 0.8333, 0.0, 0.3449], ["H", 0.6667, 0.1667, 0.3449], ["H", 0.8333, 0.5, 0.3449], ["H", 0.0, 0.8333, 0.3449], ["H", 0.0, 0.3333, 0.3449], ["Si", 0.9999, 0.4997, 0.9993], ["Si", 0.1649, 0.8342, 0.9994], ["Si", 0.9975, 0.0004, 0.9993], ["Si", 0.1631, 0.3259, 0.0006], ["Si", 0.335, 0.6648, 1.0], ["Si", 0.3369, 0.166, 0.0005], ["Si", 0.4995, 0.4938, 0.9999], ["Si", 0.6657, 0.8297, 0.0001], ["Si", 0.4944, 0.9905, 0.9979], ["Si", 0.6676, 0.3331, 0.9994], ["Si", 0.8327, 0.6645, 0.0], ["Si", 0.8287, 0.1638, 0.9995], ["C", 0.1688, 0.6677, 0.0128], ["C", 0.3325, 0.9973, 0.0128], ["C", 0.168, 0.164, 0.0137], ["C", 0.3314, 0.4958, 0.013], ["C", 0.4987, 0.8302, 0.014], ["C", 0.5007, 0.3316, 0.0144], ["C", 0.6646, 0.662, 0.0133], ["C", 0.8314, 0.9983, 0.0137], ["C", 0.6609, 0.1617, 0.0125], ["C", 0.8335, 0.4976, 0.0141], ["C", 0.9994, 0.8339, 0.0135], ["C", 0.999, 0.3312, 0.0129], ["Si", 0.1672, 0.6673, 0.0551], ["Si", 0.3332, 0.9993, 0.0552], ["Si", 0.1669, 0.1661, 0.0555], ["Si", 0.3331, 0.4993, 0.0554], ["Si", 0.4997, 0.8333, 0.0554], ["Si", 0.5004, 0.3333, 0.0557], ["Si", 0.6662, 0.6654, 0.0553], ["Si", 0.8328, 0.9996, 0.0552], ["Si", 0.665, 0.1652, 0.0548], ["Si", 0.8332, 0.4993, 0.0553], ["Si", 0.0, 0.8337, 0.0552], ["Si", 0.9996, 0.333, 0.0551], ["C", 0.1667, 0.5, 0.0693], ["C", 0.3333, 0.8333, 0.0693], ["C", 0.1667, 1.0, 0.0693], ["C", 0.3333, 0.3333, 0.0693], ["C", 0.5, 0.6667, 0.0693], ["C", 0.5, 0.1667, 0.0693], ["C", 0.6667, 0.5, 0.0693], ["C", 0.8333, 0.8333, 0.0693], ["C", 0.6667, 1.0, 0.0693], ["C", 0.8333, 0.3333, 0.0693], ["C", 0.0, 0.6667, 0.0693], ["C", 0.0, 0.1667, 0.0693], ["Si", 0.1667, 0.5, 0.1111], ["Si", 0.3333, 0.8333, 0.1111], ["Si", 0.1667, 1.0, 0.1111], ["Si", 0.3333, 0.3333, 0.1111], ["Si", 0.5, 0.6667, 0.1111], ["Si", 0.5, 0.1667, 0.1111], ["Si", 0.6667, 0.5, 0.1111], ["Si", 0.8333, 0.8333, 0.1111], ["Si", 0.6667, 1.0, 0.1111], ["Si", 0.8333, 0.3333, 0.1111], ["Si", 0.0, 0.6667, 0.1111], ["Si", 0.0, 0.1667, 0.1111], ["C", 0.1667, 0.6667, 0.125], ["C", 0.3333, 0.0, 0.125], ["C", 0.1667, 0.1667, 0.125], ["C", 0.3333, 0.5, 0.125], ["C", 0.5, 0.8333, 0.125], ["C", 0.5, 0.3333, 0.125], ["C", 0.6667, 0.6667, 0.125], ["C", 0.8333, 0.0, 0.125], ["C", 0.6667, 0.1667, 0.125], ["C", 0.8333, 0.5, 0.125], ["C", 0.0, 0.8333, 0.125], ["C", 0.0, 0.3333, 0.125], ["Si", 0.1667, 0.6667, 0.1667], ["Si", 0.3333, 0.0, 0.1667], ["Si", 0.1667, 0.1667, 0.1667], ["Si", 0.3333, 0.5, 0.1667], ["Si", 0.5, 0.8333, 0.1667], ["Si", 0.5, 0.3333, 0.1667], ["Si", 0.6667, 0.6667, 0.1667], ["Si", 0.8333, 0.0, 0.1667], ["Si", 0.6667, 0.1667, 0.1667], ["Si", 0.8333, 0.5, 0.1667], ["Si", 0.0, 0.8333, 0.1667], ["Si", 0.0, 0.3333, 0.1667], ["C", 1.0, 0.5, 0.1804], ["C", 0.1667, 0.8333, 0.1804], ["C", 0.0, 0.0, 0.1804], ["C", 0.1667, 0.3333, 0.1804], ["C", 0.3333, 0.6667, 0.1804], ["C", 0.3333, 0.1667, 0.1804], ["C", 0.5, 0.5, 0.1804], ["C", 0.6667, 0.8333, 0.1804], ["C", 0.5, 1.0, 0.1804], ["C", 0.6667, 0.3333, 0.1804], ["C", 0.8333, 0.6667, 0.1804], ["C", 0.8333, 0.1667, 0.1804], ["Si", 1.0, 0.5, 0.2222], ["Si", 0.1667, 0.8333, 0.2222], ["Si", 0.0, 0.0, 0.2222], ["Si", 0.1667, 0.3333, 0.2222], ["Si", 0.3333, 0.6667, 0.2222], ["Si", 0.3333, 0.1667, 0.2222], ["Si", 0.5, 0.5, 0.2222], ["Si", 0.6667, 0.8333, 0.2222], ["Si", 0.5, 1.0, 0.2222], ["Si", 0.6667, 0.3333, 0.2222], ["Si", 0.8333, 0.6667, 0.2222], ["Si", 0.8333, 0.1667, 0.2222], ["C", 0.1667, 0.6667, 0.2361], ["C", 0.3333, 0.0, 0.2361], ["C", 0.1667, 0.1667, 0.2361], ["C", 0.3333, 0.5, 0.2361], ["C", 0.5, 0.8333, 0.2361], ["C", 0.5, 0.3333, 0.2361], ["C", 0.6667, 0.6667, 0.2361], ["C", 0.8333, 0.0, 0.2361], ["C", 0.6667, 0.1667, 0.2361], ["C", 0.8333, 0.5, 0.2361], ["C", 0.0, 0.8333, 0.2361], ["C", 0.0, 0.3333, 0.2361], ["H", 0.1667, 0.6667, 0.2598], ["H", 0.3333, 0.0, 0.2598], ["H", 0.1667, 0.1667, 0.2598], ["H", 0.3333, 0.5, 0.2598], ["H", 0.5, 0.8333, 0.2598], ["H", 0.5, 0.3333, 0.2598], ["H", 0.6667, 0.6667, 0.2598], ["H", 0.8333, 0.0, 0.2598], ["H", 0.6667, 0.1667, 0.2598], ["H", 0.8333, 0.5, 0.2598], ["H", 0.0, 0.8333, 0.2598], ["H", 0.0, 0.3333, 0.2598], ["O", 0.5297, 0.9664, 0.8707], ["O", 0.6515, 0.8206, 0.965], ["O", 0.4733, 0.6765, 0.7309], ["O", 0.7226, 0.6869, 0.6968], ["Nb", 0.4836, 0.5294, 0.889], ["O", 0.9876, 0.1963, 0.735], ["Nb", 0.0814, 0.6767, 0.8779], ["Al", 0.8765, 0.6706, 0.7033], ["O", 0.9825, 0.3467, 0.6891], ["O", 0.3109, 0.438, 0.9115], ["O", 0.5499, 0.4044, 0.9063], ["O", 0.6397, 0.8117, 0.6435], ["O", 0.516, 0.7607, 0.8437], ["O", 0.1371, 0.5315, 0.7916], ["Al", 0.1316, 0.3356, 0.7097], ["O", 0.67, 0.9758, 0.9187], ["Al", 0.1611, 0.507, 0.6624], ["Nb", 0.6069, 0.6546, 0.7522], ["O", 0.6656, 0.3344, 0.641], ["O", 0.822, 0.6793, 0.6409], ["O", 0.6818, 0.6981, 0.8842], ["O", 0.8229, 0.4824, 0.6933], ["O", 0.1374, 0.4784, 0.7365], ["Al", 0.5134, 0.3183, 0.9432], ["Nb", 0.9191, 0.0771, 0.8284], ["O", 0.4766, 0.9782, 0.809], ["O", 0.9897, 0.9609, 0.8076], ["Nb", 0.2964, 0.999, 0.9293], ["Al", 0.6028, 0.9481, 0.786], ["Nb", 0.7859, 0.138, 0.7207], ["O", 0.5081, 0.2257, 0.7402], ["O", 0.7185, 0.992, 0.6929], ["O", 0.8232, 0.1906, 0.6413], ["Al", 0.6508, 0.3509, 0.7152], ["O", 0.3379, 0.2026, 0.6406], ["O", 0.6594, 0.3409, 0.9637], ["Al", 0.3545, 0.2015, 0.7155], ["O", 0.8457, 0.6686, 0.9647], ["O", 0.3014, 0.6361, 0.6396], ["Al", 0.8845, 0.7612, 0.7959], ["Nb", 0.7852, 0.4101, 0.8186], ["O", 0.8245, 0.1715, 0.9643], ["O", 0.792, 0.2666, 0.899], ["O", 0.6959, 0.2223, 0.696], ["O", 0.3534, 0.6549, 0.9625], ["O", 0.4564, 0.5009, 0.8496], ["O", 0.8613, 0.3174, 0.7955], ["O", 0.175, 0.3234, 0.9628], ["Al", 0.4254, 0.8608, 0.8406], ["O", 0.7997, 0.7822, 0.7629], ["O", 0.2456, 0.8547, 0.9017], ["O", 0.1941, 0.8448, 0.6417], ["O", 0.4886, 0.7174, 0.909], ["Nb", 0.1601, 0.106, 0.7773], ["O", 0.5033, 0.3348, 0.6921], ["Al", 0.9886, 0.6613, 0.9488], ["O", 0.2376, 0.7562, 0.8415], ["Nb", 0.0197, 0.3608, 0.7708], ["Nb", 0.6111, 0.2667, 0.8781], ["O", 0.9737, 0.6534, 0.9113], ["O", 0.5189, 0.9982, 0.6412], ["O", 0.406, 0.8157, 0.6872], ["Nb", 0.6342, 0.8727, 0.8811], ["O", 0.3577, 0.1706, 0.9638], ["O", 0.118, 0.9613, 0.751], ["O", 0.5109, 0.5147, 0.7858], ["Al", 0.829, 0.3311, 0.6643], ["O", 0.1324, 0.6244, 0.6898], ["O", 0.6989, 0.2348, 0.8453], ["O", 0.6324, 0.4895, 0.7412], ["O", 0.9742, 0.5346, 0.8381], ["O", 0.9722, 0.7521, 0.8595], ["O", 0.6691, 0.0387, 0.7524], ["O", 0.5293, 0.5081, 0.6416], ["O", 0.485, 0.1552, 0.9167], ["O", 0.1569, 0.8355, 0.9615], ["O", 0.2712, 0.4956, 0.6918], ["O", 0.961, 0.6394, 0.7351], ["O", 0.5756, 0.2977, 0.7997], ["Al", 0.3105, 0.6638, 0.7139], ["O", 0.1857, 0.0803, 0.9191], ["Al", 0.3259, 0.4861, 0.9485], ["O", 0.8648, 0.3487, 0.741], ["O", 0.2905, 0.1056, 0.8028], ["Al", 0.4577, 0.1353, 0.8177], ["Al", 0.5112, 0.3395, 0.6548], ["O", 0.1625, 0.3325, 0.6411], ["Al", 0.5247, 0.8306, 0.9431], ["O", 0.8199, 0.9666, 0.8634], ["Al", 0.7845, 0.6632, 0.8582], ["Al", 0.5691, 0.9118, 0.6675], ["Al", 0.1695, 0.1815, 0.6582], ["Al", 0.1106, 0.654, 0.8129], ["O", 0.9836, 0.203, 0.9143], ["O", 0.0618, 0.2194, 0.7918], ["O", 0.3152, 0.0404, 0.6961], ["Al", 0.8035, 0.1553, 0.9274], ["O", 0.7406, 0.7168, 0.8247], ["O", 0.2566, 0.7882, 0.7332], ["O", 0.8097, 0.5616, 0.7962], ["O", 0.3065, 0.2628, 0.7531], ["O", 0.9989, 0.2436, 0.8517], ["O", 0.7573, 0.0345, 0.809], ["Nb", 0.2269, 0.8513, 0.6837], ["Al", 0.088, 0.157, 0.9379], ["Al", 0.679, 0.6784, 0.6597], ["O", 0.7101, 0.4671, 0.8589], ["O", 0.0307, 0.0276, 0.6419], ["Al", 0.9786, 0.3182, 0.8847], ["O", 0.4753, 0.4655, 0.9625], ["O", 0.4659, 0.9521, 0.9612], ["Al", 0.5486, 0.6453, 0.8172], ["O", 0.5548, 0.7639, 0.7869], ["O", 0.992, 0.4806, 0.6412], ["O", 0.4439, 0.1704, 0.856], ["O", 0.0871, 0.507, 0.8863], ["O", 0.0674, 0.7624, 0.7904], ["Al", 0.9856, 0.4985, 0.7154], ["O", 0.0088, 0.5216, 0.9638], ["Al", 0.1132, 0.7876, 0.7513], ["O", 0.0034, 0.0228, 0.964], ["O", 0.0424, 0.8177, 0.692], ["O", 0.1998, 0.2172, 0.6962], ["Al", 0.5111, 0.3533, 0.7678]]}, "definitions": "The barrier for holes is the channel's valence edge less the insulator's, and that for electrons is the insulator's conduction edge less the channel's. By our own rule, the glass's valence edge passes over one filled level for every 20 anions, which in oxides usually puts it 0.2 to 0.7 eV under the highest, and with nitrogen can put it further. Its conduction edge passes over up to as many empty levels that are spread over fewer than ten atoms.", "run_times": ["r²SCAN and HSE06 on the channel's crystal (8 atoms): 8 s on 16 vCPUs (Intel Xeon).", "melt, quench and vibrations of the glass with PET-MAD, 6 runs (112 atoms): 2,189 to 4,916 s each on 4 vCPUs (AMD EPYC).", "r²SCAN relaxation of the glass in the DFT code, 6 runs (112 atoms): 214 to 673 s each on 16 vCPUs (AMD EPYC, Intel Xeon).", "levels of the glass in the DFT code, once with HSE06 and twice with dielectric-dependent PBE0, 6 runs (112 atoms): 176 to 560 s each on 16 vCPUs (AMD EPYC, Intel Xeon).", "melt and quench of the insulator on the channel with PET-MAD, 10 runs (292 atoms): 1,236 to 1,705 s each on 16 vCPUs (AMD EPYC, Intel Xeon).", "r²SCAN relaxation of the stack in the DFT code, 10 runs (388 atoms): 157 to 416 s each on 16 vCPUs (AMD EPYC, Intel Xeon)."]}